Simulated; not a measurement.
{"formula": "C9H8N2O", "space_group": "P-1", "property": "refractive index and optical absorption", "method": {"name": "r²SCAN+rVV10 by independent particles, moved to HSE06's gap, without excitons, local fields, phonons or spin–orbit coupling", "program": "dft", "known_error": "In our tests on three crystals of molecules or rare-gas atoms the refractive index was 6 to 9% too high, partly because their relaxed cells are denser than the measured ones."}, "notes": ["Local fields, which are strong in a molecule or a molecular ion, would lower the index most along its bonds, and can halve the birefringence, though they hardly changed a carbonate's.", "The onsets rest on HSE06's gap, which is too narrow in such crystals, and leave out excitons, which lower a real edge and so take back much of that error, or reverse it. In our two tests, that gap lay 0.3 and 0.4 eV above the measured edge of absorption.", "Coordinates of k are in the reciprocal axes of the conventional cell.", "The remaining notes are on the crystal's structure and ground state.", "In a crystal of molecules, the gap in r²SCAN+rVV10 was typically 35 to 45% narrower than by G₀W₀ in our tests."], "structure": {"cell": {"a": 5.504, "b": 6.929, "c": 10.215, "alpha": 95.79, "beta": 94.74, "gamma": 110.02}, "sites": [["C", "2i", 0.0282, 0.2447, 0.3365], ["C", "2i", 0.0222, 0.6581, 0.7819], ["C", "2i", 0.184, 0.5292, 0.7707], ["C", "2i", 0.3414, 0.8612, 0.3265], ["C", "2i", 0.3744, 0.3122, 0.8241], ["C", "2i", 0.374, 0.9035, 0.1956], ["C", "2i", 0.4078, 0.357, 0.6927], ["C", "2i", 0.448, 0.7313, 0.384], ["C", "2i", 0.4834, 0.1819, 0.882], ["H", "2i", 0.0163, 0.3325, 0.4288], ["H", "2i", 0.1187, 0.9113, 0.6724], ["H", "2i", 0.2202, 0.2323, 0.3371], ["H", "2i", 0.1574, 0.4183, 0.9592], ["H", "2i", 0.2254, 0.9292, 0.3829], ["H", "2i", 0.2813, 1.0034, 0.1546], ["H", "2i", 0.4156, 0.6931, 0.4831], ["H", "2i", 0.4601, 0.1521, 0.9831], ["O", "2i", 0.0681, 0.3172, 0.1142], ["N", "2i", 0.2322, 0.4255, 0.8708], ["N", "2i", 0.2877, 0.4931, 0.6627]], "relaxed_in": "r²SCAN+rVV10", "starting_structure": "a measured one from the Crystallography Open Database"}, "values": {"refractive_index_at_long_wavelengths": 1.89, "electronic_permittivity": 3.57, "refractive_index_at_589_nm": 1.99, "refractive_index_at_589_nm_by_polarisation": {"at 55° from a": 1.55, "at 17° from c": 1.96, "at 36° from a": 2.39}, "birefringence_at_long_wavelengths": 0.675, "birefringence_at_589_nm": 0.842, "abbe_number": 9.8, "onset_of_direct_absorption_at_1_per_μm_eV": 3.4, "onset_above_band_gap_eV": 0.07, "onset_of_direct_absorption_at_10_per_μm_eV": 3.49, "direct_absorption_at_589_nm_per_μm": 0, "efficiency_of_an_ideal_solar_cell_0.5_μm_thick_by_direct_absorption_percent": 1.7}, "ground_state": {"method": "r²SCAN+rVV10", "program": "dft", "energy_above_hull_meV_per_atom": 180, "magnetic_order": "none"}, "notes_on_the_results": {"notes": ["Every transition is moved up by 0.72 eV, which makes the least direct gap 3.33 eV, as in HSE06. That is also its band gap.", "The transition across r²SCAN+rVV10's least direct gap, at the zone-boundary point k = (0.5, 0, −0.5), is forbidden or nearly so: its Kane energy 2|p|²/m is under 0.01 eV. The first transition at that point whose mean Kane energy is 1 eV or more lies 0.69 eV higher.", "Some polarisation reaches 1 per μm at 3.39 eV, and at 3.48 eV all of them do, a spread of 0.09 eV. The first polarisation lies at 45° from a and the last at 52° from b, 86° apart.", "Up to 10 eV, the mean ε₂, smoothed by 0.1 eV, has peaks of 6.2 at 4.1 eV, 4.8 at 6.0 eV and 1.2 at 7.7 eV.", "The remaining notes are on the crystal's structure and ground state.", "Its volume ends 8% smaller than in the measured structure from which it began. The calculation leaves out thermal and zero-point expansion."]}, "run_times": {"this_property": ["HSE06 single point with band energies (40 atoms, 24 k-points, bands at 5 k-points): 16 s on 16 vCPUs (AMD EPYC).", "r²SCAN+rVV10 single point with independent-particle optics (40 atoms, 60 k-points, 152 bands, k·p interpolation between the k-points): 22 s on 16 vCPUs (AMD EPYC).", "r²SCAN+rVV10 single point with independent-particle optics (40 atoms, 60 k-points, 1 k-point for the optics, 55 empty bands): 18 s on 16 vCPUs (AMD EPYC).", "Together these used 15 vCPU-minutes."]}}